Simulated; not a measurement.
{"title": "FNO breaking the Si–O back bond of (*O)₂SiF₂, on α-quartz SiO₂(0001) with 9.7 geminal silanols per nm²", "sort": "cleavage of a back bond", "process": "chemical etching, by neutral molecules or atoms in a vacuum, with no ions, light or solvent", "equation": "(*O)₂SiF₂ + FNO(g) → (*O)SiF₃ + *ONO", "notation": "A star marks an atom that is bound to the rest of the solid, a dot a dangling bond, and (g) one molecule or atom in the gas.", "surface": "α-quartz SiO₂(0001) with 9.7 geminal silanols per nm². On the reacting Si atom, F and F took the place of OH and OH.", "molecules": ["FNO, nitrosyl fluoride"], "series": [{"series": "A molecule breaks one of a surface atom's bonds (the proton's relay: none; the surface: α-quartz SiO₂(0001) with 9.7 geminal silanols per nm²; the site: 1; the bond: to *O (a back bond); the atom's end groups: F₂; the atom's bonds to the solid: 2)", "what_changes": "the etchant", "here": "FNO"}, {"series": "A molecule breaks one of a surface atom's bonds (the etchant: FNO; the proton's relay: none; the atom's end groups: F₂; the atom's bonds to the solid: 2; the kind of bond: one to the solid)", "what_changes": "the surface and its site", "here": "α-quartz SiO₂(0001) with 9.7 geminal silanols per nm²; site 1; (*O)₂SiF₂; bond to *O (a back bond)"}, {"series": "A molecule breaks one of a surface atom's bonds (the etchant: FNO; the proton's relay: none; the surface: α-quartz SiO₂(0001) with 9.7 geminal silanols per nm²; the site: 1; the atom's end groups at first: F₂; the kind of bond: one to the solid; the earlier steps' gas: HF)", "what_changes": "the number of earlier steps on that atom", "here": "0, (*O)₂SiF₂, bond to *O (a back bond)"}], "method": {"slab": "The slab was cut from the bulk crystal, with five planes of Si. Its lowest layers are held at the bulk's places, and their cut bonds are capped with OH. Its top was annealed with the learned potential PET-MAD-S 1.6, and r²SCAN+rVV10 then chose among several forms. For this record DFT relaxed all but the 56 held atoms of the slab's 145 (Si₃₅H₂₆O₈₂F₂), in a periodic cell of 12.88 by 12.88 Å at 120° (1.44 nm²) that is 25 Å high. The cell's sides and the held atoms' places were set beforehand, with our DFT code, another plane-wave PAW code.", "dft": "Plane-wave PAW DFT in VASP 6.6.1, with a cutoff of 500 eV, the Γ point alone, Gaussian smearing of 0.01 eV and a dipole correction. Each gas is one molecule in a box, at the same cutoff. The PAW datasets are VASP's F_GW_new, H_GW, N_GW_new, O_GW_new and Si, whose projectors are applied in real space on slabs. Structures were converged on r²SCAN+rVV10's own forces, to 0.03 eV/Å unless a doubt says otherwise, by our optimiser, in which a learned potential only chooses the next point. Each energy is then a single point from a fresh start, with its total moment held at a whole number. Where a closed shell on a slab had orbitals that polarise easily, or a narrow gap, a start with opposed moments was tried too, and a triplet if that won, if the gap was narrow or, in r²SCAN+rVV10, if one atom had filled and empty levels close together. A molecule with a small gap was tried at other total moments. Other methods began from r²SCAN+rVV10's moments, and on a slab kept an open shell's total. The lowest state is given, and that search can miss a lower one. The values in HSE06-D3(BJ), rev-vdW-DF2 and RPBE are such single points on r²SCAN+rVV10's structures, and not those methods' own minima or saddles. RPBE has no dispersion term, so can put a state that dispersion binds, as it does a large adsorbed molecule, far too high. Short launches in RPBE start each run, seed its spins, and print the charges of r²SCAN+rVV10's orbitals, which they then hold still. Their energies and forces, of which VASP can warn, aren't used. HSE06's exact exchange is on VASP's coarser grid (PRECFOCK = Fast), which by an estimate puts about 1% of such cases off by 0.02 to 0.05 eV, or over 10% of a small value.", "search": "Paths were searched with the potential PET-MAD (PET-MAD-S 1.6, learned from r²SCAN without spin), with D3(BJ) added. From 2 choices of reacting atoms it relaxed 179 poses with the bonds half made, tried to climb from 28 of them to saddles, and drove the bonds from 42 other starts, and found 44 paths, repeats included. 3 of the lowest paths were then tried in DFT. The record gives one that runs downhill from the gas if there is one, and otherwise the lowest, preferring those without side reactions. Each saddle has a negative curvature in DFT, and was followed down on both sides. A lower path, or another reaction altogether, may exist. Any barrier between the gas and the path's start wasn't searched for in DFT. Beside those counts, a second search from 36 new starts, with another learned potential, offered DFT two further paths. The path that is given came from it. Paths that begin after some other reaction were refused. That was so for 21 of the first search's tries, so another reaction may come first. The lowest product was also sought by a second search, from new starts.", "clusters": "A value “on a cluster” is the slab's in HSE06-D3(BJ), plus the named method's less HSE06-D3(BJ)'s on H4F3NO3Si2, which is cut from each structure around the reacting atoms, with H on its 4 cut bonds. A gas is its own cluster. Those runs are PySCF's, all-electron and scalar-relativistic (X2C), with density fitting and no counterpoise correction. The functionals are in x2c-TZVPPall with added diffuse functions, and the VV10 and rVV10 terms are evaluated on densities that were converged without them. CCSD(T) is on restricted Hartree–Fock orbitals in x2c-TZVPPall, with a frozen core, and without the empty natural orbitals that MP2 and HSE06 hardly fill. MP2 adds those orbitals and the step to x2c-QZVPPall with diffuse functions, without extrapolating. Whatever the cluster leaves out, such as most of a molecule's binding by dispersion, stays the hybrid's. As a test of the cut, the change from r²SCAN+rVV10 to HSE06-D3(BJ) in the barrier differs by 0.07 eV between cluster and slab, or 7% of that value. In six steps of deposition, ωB97M-V's values on a cluster lay a mean 0.07 eV (6%) from its values on the whole slab in our DFT code, mostly binding more, and 0.19 eV (25%) for one adsorption.", "zero_point_terms": "They are harmonic, from the vibrations of 9 atoms at and around the reacting bonds, with all the others held. DFT's are from central differences of 0.03 Å, which soften the turning of an X–H, so that a free H₂'s or HF's reads up to about 200i cm⁻¹. "}, "known_errors": ["Where 17 saddles from the same search were set against experiments, mostly for small molecules on silicon and metals, r²SCAN+rVV10's energy from the gas was off by 0.38 eV on average (70% of their mean size), and too low in 16. On those molecules ωB97M-V (7%) and CCSD(T) (5%) met our marks. The highest step of one atom's removal didn't predict the measured activation energies of eight whole etches of Si and SiO₂, and missed our mark. Three of those, all by halogens or their atoms, had a stage for which no path to a stable product was found, and the other five were off by 0.8 eV on average (about 80%). These checks, and any counts of repeated searches, are from calculations in our DFT code, another code. The quickest 26 of 28 steps that were searched afresh in both codes had the same sort of outcome, though in one a search found only a part of the path. Their r²SCAN+rVV10 barriers and other energies differed by a mean 0.018 eV (under 2%), and by at most 0.05 eV but for two reaction energies (0.13 and 0.28 eV), whose searches probably found different products. The other 2 weren't compared.", "In a random 44 steps with a whole barrier, a harder search from another seed moved that by a mean 0.04 eV (3%), and lowered no highest saddle by over 0.05 eV, but in two it found only a barrier 0.3 or 0.5 eV (5 or 48%) higher. Of eight with a partial or stray path, it lowered one by 1.05 eV (75% of those barriers' mean). Of 11 with no barrier, it gave a saddle in one. ", "Energies are electronic ones, extrapolated to no smearing, with no zero-point, thermal or entropy terms and no spin–orbit coupling. They hold for this slab and coverage, and the slab's size wasn't varied for this case."], "doubts": ["In this step both of the molecule's halves form new bonds. A step in which one atom is taken and the rest escapes as a radical wasn't searched, and may be easier."], "reacting_bonds": {"mechanism_searched": "The reacting Si atom gains F, and the O atom from which it parts gains NO.", "site_and_mechanism": "directly", "bonds_to_form": ["Si85–F146", "O78–N147"], "bonds_to_break": ["F146–N147", "Si85–O78"]}, "outcome": "Two saddles were found on the path.", "values": [{"quantity": "barrier", "definition": "The energy of saddle 2 less that of the adsorbed complex. It's the path's largest rise from a minimum to a later saddle. The path itself starts 0.07 eV above the latter, and no barrier between those two was calculated.", "eV": {"r²SCAN+rVV10": 0.94, "CCSD(T) on a cluster": 1.07, "HSE06-D3(BJ)": 1.15, "rev-vdW-DF2": 1.04, "RPBE": 1.55, "ωB97M-V on a cluster": 1.11}, "agreement": "The slab's 3 methods with dispersion span 0.21 eV, or 22% of r²SCAN+rVV10's value.", "zero_point_term_to_add_eV": {"r²SCAN+rVV10": 0.01}}, {"quantity": "saddle's energy from the gas", "definition": "The energy of saddle 2 less that of the reactants apart. It's negative where the saddle lies below the gas's level.", "eV": {"r²SCAN+rVV10": 0.47, "CCSD(T) on a cluster": 0.72, "HSE06-D3(BJ)": 0.83, "rev-vdW-DF2": 0.65, "RPBE": 1.51, "ωB97M-V on a cluster": 0.79}, "agreement": "The slab's 3 methods with dispersion agree on the sign, and span 0.36 eV, or 77% of r²SCAN+rVV10's value. RPBE, without dispersion, has the same sign as r²SCAN+rVV10.", "zero_point_term_to_add_eV": {"r²SCAN+rVV10": 0.04}}, {"quantity": "reverse barrier", "definition": "The energy of saddle 2 less that of the path's end. It's the largest such rise on the way back from the path's end.", "eV": {"r²SCAN+rVV10": 0.14, "CCSD(T) on a cluster": 0.21, "HSE06-D3(BJ)": 0.26, "rev-vdW-DF2": 0.1, "RPBE": 0.24, "ωB97M-V on a cluster": 0.23}, "agreement": "The slab's 3 methods with dispersion span 0.16 eV, or 114% of r²SCAN+rVV10's value.", "zero_point_term_to_add_eV": {"r²SCAN+rVV10": -0.01}}, {"quantity": "adsorption energy", "definition": "The energy of the adsorbed complex less that of the reactants apart. It's negative where the gas binds, before it reacts. Only places near the reacting sites were searched.", "eV": {"r²SCAN+rVV10": -0.47, "CCSD(T) on a cluster": -0.35, "HSE06-D3(BJ)": -0.32, "rev-vdW-DF2": -0.39, "RPBE": -0.04, "ωB97M-V on a cluster": -0.32}, "agreement": "The slab's 3 methods with dispersion agree on the sign, and span 0.15 eV, or 32% of r²SCAN+rVV10's value. RPBE, without dispersion, has the same sign as r²SCAN+rVV10.", "zero_point_term_to_add_eV": {"r²SCAN+rVV10": 0.03}}, {"quantity": "reaction energy", "definition": "The energy of the path's end less that of the reactants apart. It's negative where the step releases energy. The product is the minimum in which this path ends, and may not be the lowest.", "eV": {"r²SCAN+rVV10": 0.33, "CCSD(T) on a cluster": 0.51, "HSE06-D3(BJ)": 0.58, "rev-vdW-DF2": 0.54, "RPBE": 1.26, "ωB97M-V on a cluster": 0.56}, "agreement": "The slab's 3 methods with dispersion agree on the sign, and span 0.25 eV, or 76% of r²SCAN+rVV10's value. RPBE, without dispersion, has the same sign as r²SCAN+rVV10.", "zero_point_term_to_add_eV": {"r²SCAN+rVV10": 0.05}}, {"quantity": "reaction energy to the lowest product found", "definition": "The same equation's energy, to the lowest product of a separate search over sites and conformers, which a learned potential proposed and DFT relaxed. No path to that product was calculated. This case's series take this value. Its route or site: directly. In it O78 is bonded to N147 and Si66; Si85 is bonded to F145, F146, F144 and O77; F146 is bonded to Si85; N147 is bonded to O148 and O78.", "eV": {"r²SCAN+rVV10": 0.26, "HSE06-D3(BJ)": 0.49, "rev-vdW-DF2": 0.47, "RPBE": 1.27}, "agreement": "The slab's 3 methods with dispersion agree on the sign, and span 0.23 eV, or 88% of r²SCAN+rVV10's value. RPBE, without dispersion, has the same sign as r²SCAN+rVV10."}], "rate_constants": {"about": "log₁₀ of rates in s⁻¹ over one saddle at one site, by harmonic transition-state theory. Each takes its method's energies, and r²SCAN+rVV10's quantum vibrations of the atoms that the zero-point terms cover, with those under 50 cm⁻¹ raised to that. The spread is that of the methods with dispersion. It isn't the whole error, since tunnelling, other paths, anharmonic motion and the other atoms' entropy are left out. None is given where a barrier is too low for the theory, or from a molecule that the method binds by under 3kT. They haven't been checked against measurements, and aren't rates of growth or etching.", "tables": [{"of": "From the gas over saddle 2. It's for a free site and an ideal gas at 1 Torr, and holds while adsorbed molecules mostly desorb again. None is given where they would mostly fill the site.", "rates": [{"celsius": 25, "log10_per_second": {"r²SCAN+rVV10": -8.7, "CCSD(T) on a cluster": -12.8, "HSE06-D3(BJ)": -14.8, "rev-vdW-DF2": -11.6, "RPBE": -26.2, "ωB97M-V on a cluster": -14.1}, "spread_in_decades": 6.1}, {"celsius": 250, "log10_per_second": {"r²SCAN+rVV10": -4.8, "CCSD(T) on a cluster": -7.2, "HSE06-D3(BJ)": -8.3, "rev-vdW-DF2": -6.5, "RPBE": -14.8, "ωB97M-V on a cluster": -7.9}, "spread_in_decades": 3.5}, {"celsius": 600, "log10_per_second": {"r²SCAN+rVV10": -2.6, "CCSD(T) on a cluster": -4.0, "HSE06-D3(BJ)": -4.7, "rev-vdW-DF2": -3.6, "RPBE": -8.6, "ωB97M-V on a cluster": -4.4}, "spread_in_decades": 2.1}]}, {"of": "From the adsorbed complex over saddle 2. The molecule can desorb instead, so this doesn't rank gases by how readily they react.", "rates": [{"celsius": 25, "log10_per_second": {"r²SCAN+rVV10": -5.0, "CCSD(T) on a cluster": -7.1, "HSE06-D3(BJ)": -8.5, "rev-vdW-DF2": -6.6, "RPBE": null, "ωB97M-V on a cluster": -7.8}, "spread_in_decades": 3.5}, {"celsius": 250, "log10_per_second": {"r²SCAN+rVV10": 1.8, "CCSD(T) on a cluster": 0.6, "HSE06-D3(BJ)": -0.2, "rev-vdW-DF2": 0.9, "RPBE": null, "ωB97M-V on a cluster": 0.2}, "spread_in_decades": 2.0}, {"celsius": 600, "log10_per_second": {"r²SCAN+rVV10": 5.4, "CCSD(T) on a cluster": 4.7, "HSE06-D3(BJ)": 4.2, "rev-vdW-DF2": 4.8, "RPBE": null, "ωB97M-V on a cluster": 4.4}, "spread_in_decades": 1.2}]}, {"of": "Backwards from the path's end over saddle 2.", "rates": [{"celsius": 25, "log10_per_second": {"r²SCAN+rVV10": 10.3, "CCSD(T) on a cluster": 9.2, "HSE06-D3(BJ)": 8.3, "rev-vdW-DF2": 10.9, "RPBE": 8.5, "ωB97M-V on a cluster": 8.8}, "spread_in_decades": 2.6}, {"celsius": 250, "log10_per_second": {"r²SCAN+rVV10": 11.3, "CCSD(T) on a cluster": 10.6, "HSE06-D3(BJ)": 10.1, "rev-vdW-DF2": 11.6, "RPBE": 10.3, "ωB97M-V on a cluster": 10.4}, "spread_in_decades": 1.5}, {"celsius": 600, "log10_per_second": {"r²SCAN+rVV10": 11.8, "CCSD(T) on a cluster": 11.4, "HSE06-D3(BJ)": 11.1, "rev-vdW-DF2": 12.0, "RPBE": 11.2, "ωB97M-V on a cluster": 11.3}, "spread_in_decades": 0.9}]}]}, "notes": ["Where two minima follow each other on the path, the saddle between them wasn't located. They can differ in conformation or in bonding."], "states": {"about": "All of these are r²SCAN+rVV10's, unless a key names another method. An atom's number is its place in the cell, and a bonded neighbour is any atom within about 1.3 times the sum of the covalent radii, which at a saddle can be a mere contact. Energies count from the surface before the step, with any arriving gas far away. An imaginary wavenumber is from DFT's curvature along a direction that the optimiser's model gave, so its size is roughly a lower limit. Stiff vibrations are the harmonic ones above 1300 cm⁻¹, of the atoms around the reacting bonds alone. A slab's gap and edges are those of the whole thin slab at its k-points, surface states and underside included, so they aren't the material's own. Where a molecule has no bound empty level, its LUMO is a state of its box. The dipole is the whole cell's, and is positive where its positive end is on top. Bader's charges are from VASP's smooth valence density, in basins that critic2 found, and in tests lay up to 0.23 e from those of our DFT code (about 6% of Si's, and 10% of H's). ", "in_order": [{"state": "the surface before the step", "is": "a minimum", "lengths_Å": {"Si85–O78": 1.6}, "bonded_neighbours_Å": {"O78": "Si85 1.60, Si66 1.63", "Si85": "F145 1.58, F144 1.58, O77 1.60, O78 1.60"}, "bader_charges_e": {"O78": -1.63, "Si85": 3.27}, "gap_eV": {"r²SCAN+rVV10": 6.22, "HSE06-D3(BJ)": 7.41}, "band_edges_from_the_vacuum_eV": {"r²SCAN+rVV10": {"highest_filled": -8.17, "lowest_empty": -1.95}, "HSE06-D3(BJ)": {"highest_filled": -9.11, "lowest_empty": -1.7}}, "dipole_e_Å": -0.09, "angles_deg": {"Si85–O78–Si66": 138}}, {"state": "the arriving gas", "is": "a molecule of NOF", "lengths_Å": {"F146–N147": 1.54}, "stiff_vibrations_per_cm": [1976], "bonded_neighbours_Å": {"F146": "N147 1.54", "N147": "O148 1.13, F146 1.54"}, "bader_charges_e": {"F146": -0.39, "N147": 0.9}, "homo_lumo_gap_eV": {"r²SCAN+rVV10": 4.02, "HSE06-D3(BJ)": 5.59}}, {"state": "the adsorbed complex", "is": "a minimum off the path, the lowest that was found with the gas whole, which may lie at another site", "energy_eV": -0.47, "lengths_Å": {"F146–N147": 1.65, "F146–H138": 1.77, "N147–O136": 2.74}, "stiff_vibrations_per_cm": [2076], "bonded_neighbours_Å": {"O136": "H142 0.98, Si90 1.61", "H138": "O132 0.98", "F146": "N147 1.65", "N147": "O148 1.12, F146 1.65"}, "bader_charges_e": {"O136": -1.51, "H138": 0.72, "F146": -0.48, "N147": 0.98, "sum over the atoms from the gas": -0.01}, "gap_eV": {"r²SCAN+rVV10": 3.02, "HSE06-D3(BJ)": 4.6}, "dipole_e_Å": 0.17}, {"state": "the path's start", "is": "a minimum", "energy_eV": -0.4, "lengths_Å": {"Si85–F146": 3.05, "O78–N147": 3.0, "F146–N147": 1.7, "Si85–O78": 1.59}}, {"state": "saddle 1", "is": "a saddle", "energy_eV": -0.15, "lengths_Å": {"Si85–F146": 2.03, "O78–N147": 2.95, "F146–N147": 1.97, "Si85–O78": 1.61}, "angles_deg": {"N147–F146–Si85": 102, "O78–Si85–F146": 81, "F146–N147–O78": 54, "Si85–O78–N147": 81}, "stiff_vibrations_per_cm": [2235], "bonded_neighbours_Å": {"O78": "Si66 1.61, Si85 1.61", "Si85": "F144 1.60, F145 1.60, F146 2.03, O78 1.61, O77 1.65", "F146": "Si85 2.03", "N147": "O148 1.09"}, "bader_charges_e": {"O78": -1.62, "Si85": 3.29, "F146": -0.68, "N147": 1.09, "sum over the atoms from the gas": -0.06}, "gap_eV": {"r²SCAN+rVV10": 1.84, "HSE06-D3(BJ)": 3.27}, "dipole_e_Å": 0.31}, {"state": "intermediate 1", "is": "a minimum", "energy_eV": -0.19, "lengths_Å": {"Si85–F146": 1.77, "O78–N147": 3.07, "F146–N147": 2.39, "Si85–O78": 1.63}}, {"state": "intermediate 2", "is": "a minimum", "energy_eV": -0.04, "lengths_Å": {"Si85–F146": 1.66, "O78–N147": 2.89, "F146–N147": 4.24, "Si85–O78": 1.71}}, {"state": "saddle 2", "is": "a saddle", "energy_eV": 0.47, "lengths_Å": {"Si85–F146": 1.61, "O78–N147": 1.71, "F146–N147": 2.97, "Si85–O78": 2.3}, "angles_deg": {"N147–F146–Si85": 84, "O78–Si85–F146": 74, "F146–N147–O78": 55, "Si85–O78–N147": 106}, "stiff_vibrations_per_cm": [2024], "bonded_neighbours_Å": {"O78": "Si66 1.66, N147 1.71", "Si85": "F144 1.58, F145 1.61, F146 1.61, O77 1.60", "F146": "Si85 1.61", "N147": "O148 1.12, O78 1.71"}, "bader_charges_e": {"O78": -1.15, "Si85": 3.28, "F146": -0.85, "N147": 0.85, "sum over the atoms from the gas": -0.51}, "gap_eV": {"r²SCAN+rVV10": 2.78, "HSE06-D3(BJ)": 4.29}, "dipole_e_Å": -0.05}, {"state": "the path's end", "is": "a minimum", "energy_eV": 0.33, "lengths_Å": {"Si85–F146": 1.58, "O78–N147": 1.53, "F146–N147": 3.1, "Si85–O78": 2.87}, "stiff_vibrations_per_cm": [1876], "bonded_neighbours_Å": {"O78": "N147 1.53, Si66 1.67", "Si85": "F144 1.57, F145 1.57, F146 1.58, O77 1.60", "F146": "Si85 1.58", "N147": "O148 1.15, O78 1.53"}, "bader_charges_e": {"O78": -1.01, "Si85": 3.28, "F146": -0.84, "N147": 0.72, "sum over the atoms from the gas": -0.65}, "gap_eV": {"r²SCAN+rVV10": 3.26, "HSE06-D3(BJ)": 4.79}, "dipole_e_Å": 0.05}]}, "structures": {"about": "Positions in Å of the reacting groups and the atoms that hold them, with the vacuum along +z. The minima and saddles are r²SCAN+rVV10's. The slab is periodic in its plane, so two bonded atoms may be printed a cell apart.", "the path's start": "Si66 4.19 1.00 12.52; O77 1.42 -0.99 13.03; O78 3.75 0.00 13.73; Si85 2.47 -0.80 14.22; F144 1.78 -0.07 15.43; F145 2.92 -2.23 14.76; F146 4.28 -0.68 16.67; N147 4.20 1.01 16.52; O148 3.76 1.44 17.43", "saddle 1": "Si66 4.17 0.99 12.46; O77 1.49 -1.02 13.11; O78 3.75 -0.04 13.62; Si85 2.53 -0.78 14.37; F144 1.55 0.07 15.31; F145 2.79 -2.30 14.80; F146 3.76 -0.50 15.97; N147 3.77 1.46 16.16; O148 3.60 1.67 17.22", "saddle 2": "Si66 4.19 1.04 12.59; O77 1.51 -1.21 13.24; O78 3.65 0.25 13.94; Si85 2.05 -1.19 14.75; F144 1.67 0.11 15.55; F145 1.23 -2.25 15.63; F146 3.46 -1.90 15.04; N147 4.43 0.90 15.32; O148 4.02 0.51 16.29", "the path's end": "Si66 4.24 1.09 12.54; O77 1.32 -1.22 13.42; O78 3.77 0.24 13.91; Si85 1.62 -1.31 14.99; F144 1.50 0.11 15.65; F145 0.67 -2.22 15.86; F146 3.04 -1.95 15.26; N147 4.46 0.80 15.15; O148 4.03 0.38 16.13"}, "run_times": ["search for the lowest product with the learned potential PET-MAD and D3(BJ), 2 runs (148 atoms): 702 to 813 s each on 16 vCPUs (AMD EPYC).", "search for the step's paths with the learned potential PET-MAD and D3(BJ) (148 atoms): 12,099 s on 16 vCPUs (AMD EPYC).", "starts for a second search with the learned potential PET-MAD and D3(BJ) (148 atoms): 528 s on 8 vCPUs (AMD EPYC).", "searches for saddles and their ends with a learned potential, and not DFT (148 atoms): 61 s on one shared H100.", "single points on a second search's paths with the learned potential PET-MAD and D3(BJ) (148 atoms): 171 s on 4 vCPUs (AMD EPYC).", "first guesses at the step's saddles with the learned potential PET-MAD and D3(BJ) (148 atoms): 648 s on 16 vCPUs (AMD EPYC).", "relaxations with a learned potential, and not DFT (148 atoms): 65 s on one shared H100.", "checks of the proposed structures with the learned potential PET-MAD and D3(BJ) (148 atoms): 26 s on 8 vCPUs (AMD EPYC).", "single points of a molecule or a capped cluster in HSE06-D3(BJ), ωB97M-V, r²SCAN+rVV10, in a triple-zeta basis, in PySCF, 6 runs (3 to 13 atoms): 19 to 119 s each on 8 vCPUs (AMD EPYC, Intel Xeon).", "CCSD(T) of a molecule or a capped cluster in a triple-zeta basis, with MP2 in a quadruple-zeta one, in PySCF, 2 runs (3 to 10 atoms): 12 to 108 s each on 8 vCPUs (AMD EPYC).", "CCSD(T) of a molecule or a capped cluster in a triple-zeta basis, with MP2 in a quadruple-zeta one, in PySCF, 4 runs (13 atoms): 582 to 639 s each on 16 vCPUs (AMD EPYC, Intel Xeon)."]}